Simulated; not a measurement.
{"formula": "BP", "space_group": "F-43m", "property": "point defect", "of": {"defect": "Si on P's site"}, "method": {"name": "r²SCAN supercell at one k-point, searched from several starting structures in PBEsol, corrected for its size, and set against HSE06's band edges, with the energies of the states that are stable or nearly so from a larger supercell of 128 atoms", "program": "VASP 6.6.1, with our DFT code for the band edges and the permittivity, and pydefect 0.10.1 for the correction", "known_error": "Twenty-four acceptors' levels were 0.26 eV from measured ones on average, and mostly too deep; formation energies were 0.5 eV off for Schottky and Frenkel pairs, nearly all in halides, and a like calculation of neutral oxygen vacancies was 0.8 eV off; those tests had no larger supercell, with which 21 acceptors' error fell from 0.22 to 0.16 eV."}, "notes": ["Charges from +1 to −1 were calculated, in a supercell of 54 atoms whose images lie 9.6 Å apart. There, at one mean-value k-point, away from Γ, VASP relaxed six defect structures with PBEsol, and then, with r²SCAN, the best at each charge that the defect held. A relaxation stops, often at its first step in the second functional, once it is predicted to gain under 4 meV more in the first or 8 meV in the second, and that gain is counted. One that runs out of steps may have up to 50 meV left. The size correction (after Kumagai and Oba) uses a static permittivity of 8.8.", "The remaining notes are on the crystal's structure and ground state.", "The gap in r²SCAN is typically 20 to 30% too narrow, by our tests."], "caution": "Some of these results are doubtful; see the notes after them.", "structure": {"cell": {"a": 4.537}, "sites": [["B", "4a", 0, 0, 0], ["P", "4c", 0.25, 0.25, 0.25]], "relaxed_in": "r²SCAN", "starting_structure": "a measured one from the Crystallography Open Database"}, "values": {"host_band_gap_eV": 1.96, "stable_charges": [0, -1], "transition_levels": [{"charges": "0/-1", "above_valence_band_eV": 0.21, "below_conduction_band_eV": 1.76, "kind": "probably a shallow acceptor"}], "formation_energy_with_fermi_level_at_valence_band_top_eV": {"0": 1.55, "-1": 1.76}, "formation_energy_with_fermi_level_in_mid_gap_eV": 0.77, "growth_for_these_energies": {"favours_the_defect": "most", "chemical_potentials_from_elements_at_0_K_eV": {"Si": 0.0, "P": -0.71}, "in_equilibrium_with": ["elemental Si", "solid B₆P from the Materials Project"]}, "unpaired_electrons": {"0": 1, "-1": 0}}, "ground_state": {"method": "r²SCAN", "program": "our DFT code", "energy_above_hull_meV_per_atom": 0, "magnetic_order": "none"}, "notes_on_the_results": {"notes": ["Aligned by the mean electrostatic potential, HSE06's valence-band top lies 0.39 eV below r²SCAN's, and its conduction-band bottom 0.13 eV above r²SCAN's, whose gap is 1.44 eV with the supercell's settings. Unless it is said below, a deep level stays put while those edges move, so its depth changes by that edge's shift.", "With r²SCAN, VASP also relaxed the states that are stable or nearly so in a larger supercell, of 128 atoms whose images lie 12.8 Å apart, and corrected them likewise. That changed their energies by −0.06 eV at +1, 0.00 eV at 0 and −0.01 eV at −1. The results include those changes, while the structures, the relaxation that follows a capture and any other state's energy are the first cell's. Counting from the valence-band top, the first cell alone gave (0/−1) at 0.22 eV.", "At a charge of 0 the hole has a wide orbital made of the band's own states, so that hole's energy is counted from the valence-band top, and moves with it from r²SCAN to HSE06.", "At a charge of −1, it has 4 B at 2.00 Å, where P had 4 B at 1.96 Å. At a charge of 0, with one unpaired electron, it has 4 B at 1.99 to 2.03 Å, where P had 4 B at 1.96 Å.", "The following capture's numbers are only for information, and aren't settled, since a carrier has a wide orbital, which so small a cell confines. At a charge of 0 the defect can capture an electron from the conduction-band bottom, which frees 1.76 eV. The atoms then move, by 0.3 amu^½ Å in mass-weighted distance, and give 0.08 eV to phonons, so the emission peaks at 1.68 eV. They relax too little within the cell for the phonons' energy to be told from noise, but by a classical estimate the band is 0.15 eV wide at half its height at 300 K. As it came, that energy is 96 meV, for a Huang–Rhys factor of 0.8, which is only for information. The two states' parabolas cross 9.4 eV up, which is the classical barrier to capture without light. Any error in HSE06's gap passes into these energies.", "With the Fermi level at the valence-band top, the formation energy is 1.62 eV at a charge of +1. By these runs that charge is never stable, and in a larger cell the defect may not keep it.", "With the Fermi level less than 0.21 eV below the conduction-band bottom its energy is below zero, so it would form until it had pushed the Fermi level back.", "The level (0/−1) is probably shallow, since nearly all of its depth is the correction for the cell's size. Only the nearest neighbours are listed, so longer bonds may be left out."]}, "run_times": {"this_property": ["Our DFT code, r²SCAN single point (2 atoms, 7×7×7 k-mesh): 2 s on 4 vCPUs (AMD EPYC).", "Our DFT code, HSE06 single point with band energies (2 atoms, 9×9×9 k-mesh, bands at 3 k-points): 10 s on 16 vCPUs (AMD EPYC).", "Our DFT code, r²SCAN single point with band energies (2 atoms, 9×9×9 k-mesh, bands at 4 k-points): 2 s on 4 vCPUs (AMD EPYC).", "Our DFT code, r²SCAN DFPT Γ-point phonons, permittivity and Born charges with their ground state (2 atoms, 7×7×7 k-mesh, 7×7×7 k-mesh for the density and further k-points of its own for the field's response): 4 s on 4 vCPUs (AMD EPYC).", "pydefect, finite-size charge corrections, 10 runs: 2 to 3 s each on 4 vCPUs, summing to 21 s.", "Its runs, timed or not, include those on the perfect crystal, and any on an element, but not those behind its hull of competing phases."]}}